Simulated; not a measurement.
{"formula": "MgPd", "space_group": "Pm-3m", "property": "optical response and colour of a metal", "method": {"name": "r²SCAN", "program": "dft", "known_error": "In our tests on 21 metals, its reflectance near 633 nm missed the measured one by 4 percentage points in the median, but by 19 to 28 in copper, TiN and AuAl₂, and in an earlier test by 38 in VN."}, "notes": ["The spectrum is that of independent particles, without local fields or spin–orbit coupling. The free electrons' damping isn't calculated, but taken as 0.1 eV. The transitions between bands are smeared by 0.1 eV, and their lifetimes, which would smooth peaks and dips, are left out.", "A reflectance is a flat surface's at normal incidence, and the colour is that of its mirror reflection in daylight. They and ε are means over polarisations. The film is free-standing and has that mean ε, and the sunlight is AM1.5G. The sphere is far smaller than the wavelength, and a value for a range is a mean over photon energy. The dip is the lowest clear local minimum from 390 to 750 nm, and its place is only rough.", "The lowest plasmon is taken as the first energy at which ε₁ rises through zero with an ε₂ under 2, or under 5 if that zero is sharp. The strongest peak of energy loss can lie far higher. Over 8 eV ε₁ often grazes zero, so the plasmon can be many eV wide, and another zero could have counted. Its energy hasn't been tested against measurement."], "structure": {"cell": {"a": 3.155}, "sites": [["Mg", "1a", 0, 0, 0], ["Pd", "1b", 0.5, 0.5, 0.5]], "relaxed_in": "r²SCAN", "starting_structure": "a measured one from the Crystallography Open Database"}, "values": {"unscreened_plasma_energy_of_free_electrons_eV": 7.82, "lowest_plasmon_eV": 12.39, "interband_onset_eV": null, "reflectance_percent": {"450 nm": 53, "550 nm": 62, "633 nm": 68, "650 nm": 70}, "permittivity_at_633_nm": {"ε1": -9.1, "ε2": 8.0}, "dip_in_reflectance": {"wavelength_nm": 410, "reflectance_percent": 43}, "interband_ε2": {"0.5 eV": 14, "0.75 eV": 7.5, "1 eV": 5.7, "1.25 eV": 4.8, "1.5 eV": 4.8, "2 eV": 7.3, "3 eV": 6.4, "5 eV": 3.8}, "plasmonic_quality_−ε1/ε2_at_633_nm": 1.1, "colour_CIELAB": {"L*": 83, "a*": 0, "b*": 10, "C*": 10}, "sunlight_absorbed_by_an_opaque_piece_percent": 24, "daylight_through_a_10_nm_film_percent": 43, "absorption_of_a_small_sphere_in_water_um2_per_um3": {"400 to 700 nm": 33, "700 to 1350 nm": 3.1}, "mean_interband_ε2_from_800_to_2500_nm": 6.5}, "ground_state": {"method": "r²SCAN", "program": "dft", "energy_above_hull_meV_per_atom": 0, "magnetic_order": "none"}, "notes_on_the_results": {"notes": ["The DFT code found the electrons' ground state again for the spectrum, with its own PAW datasets, at the structure that an earlier build had relaxed. The spectrum's ε₁ includes, at each photon energy, the part from the empty bands above those that are summed, and from the atoms' cores where their datasets allow that.", "The mean ε₁ first rises through zero at 6.85 eV, but with an ε₂ of 2.1 that is too damped to count as a plasmon. With such a loss a zero counts only if its width is under a fifth of its energy, and this one's is 3.94 eV. The lowest zero that is sharp, or has little loss, is the plasmon at 12.39 eV.", "Up to 8 eV, the mean ε₂ of the transitions between bands has local peaks of 7.4 at 2.1 eV and 7.7 at 3.2 eV. It is already over 1 at 0.3 eV, the lowest energy that is looked at, so no onset is given. A clear window, in which it stays under 1 just above the plasmon, is looked for only where the plasmon lies under 5 eV.", "Between 0.5 and 5 eV, a small sphere of it in water absorbs with its most prominent peak at 2.88 eV, where its cross-section for each volume is 51 μm² per μm³ and ε is −2.9 + 6.1i. By 5 eV that cross-section has risen further, to 119. The sphere's plasmon needs ε₁ near −3.5 and a small ε₂."]}, "run_times": {"this_property": ["r²SCAN single point with independent-particle optics (2 atoms, 2,048 k-points, 17 empty bands, k·p interpolation between the k-points): 2.1 min on 16 vCPUs (Intel Xeon)."]}}